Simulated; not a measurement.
{"formula": "Y4SiTeSe2", "space_group": "P2/m", "property": "optical response and colour of a metal", "method": {"name": "r²SCAN+rVV10", "program": "dft", "known_error": "In our tests on 21 metals, its reflectance near 633 nm missed the measured one by 4 percentage points in the median, but by 19 to 28 in copper, TiN and AuAl₂, and in an earlier test by 38 in VN."}, "notes": ["The spectrum is that of independent particles, without local fields or spin–orbit coupling. The free electrons' damping isn't calculated, but taken as 0.1 eV. The transitions between bands are smeared by 0.1 eV, and their lifetimes, which would smooth peaks and dips, are left out.", "A reflectance is a flat surface's at normal incidence, and the colour is that of its mirror reflection in daylight. They and ε are means over polarisations. The film is free-standing and has that mean ε, and the sunlight is AM1.5G. The sphere is far smaller than the wavelength, and a value for a range is a mean over photon energy.", "The lowest plasmon is taken as the first energy at which ε₁ rises through zero with an ε₂ under 2, or under 5 if that zero is sharp. The strongest peak of energy loss can lie far higher. Over 8 eV ε₁ often grazes zero, so the plasmon can be many eV wide, and another zero could have counted. Its energy hasn't been tested against measurement."], "values": {"unscreened_plasma_energy_of_free_electrons_eV": 3.87, "least_unscreened_plasma_energy_over_polarisations_eV": 3.17, "polarisation_of_plasmon_and_onset": "in the direction in which the crystal conducts best", "lowest_plasmon_eV": 16.38, "interband_onset_eV": null, "reflectance_percent": {"450 nm": 28, "550 nm": 30, "633 nm": 31, "650 nm": 30}, "permittivity_at_633_nm": {"ε1": 4.1, "ε2": 7.5}, "interband_ε2": {"0.5 eV": 10, "0.75 eV": 5.9, "1 eV": 6.5, "1.25 eV": 6.8, "1.5 eV": 5.9, "2 eV": 7.5, "3 eV": 6.1, "5 eV": 8.4}, "colour_CIELAB": {"L*": 62, "a*": 1, "b*": 3, "C*": 4}, "sunlight_absorbed_by_an_opaque_piece_percent": 59, "daylight_through_a_10_nm_film_percent": 50, "width_of_hyperbolic_range_eV": 0.0, "absorption_of_a_small_sphere_in_water_um2_per_um3": {"400 to 700 nm": 18, "700 to 1350 nm": 15}, "mean_interband_ε2_from_800_to_2500_nm": 6.6}, "structure": {"cell": {"a": 7.148, "b": 4.139, "c": 7.299, "beta": 109.27}, "sites": [["Y", "2m", 0.2559, 0, 0.7759], ["Y", "2n", 0.2421, 0.5, 0.2295], ["Si", "1a", 0, 0, 0], ["Te", "1f", 0, 0.5, 0.5], ["Se", "1e", 0.5, 0.5, 0], ["Se", "1g", 0.5, 0, 0.5]], "relaxed_in": "r²SCAN+rVV10", "starting_structure": "a calculated one from the Alexandria database"}, "ground_state": {"method": "r²SCAN+rVV10", "program": "dft", "energy_above_hull_meV_per_atom": 33, "magnetic_order": "none"}, "notes_on_the_results": {"notes": ["The free electrons' plasma energy is 3.87 eV (4.3 at 6° from a, 4.1 along b and 3.2 nearly perpendicular to the ab plane). The plasmon is given for light polarised in the direction in which the crystal conducts best. That polarisation's ε₁ first rises through zero at 1.50 eV, but with an ε₂ of 3.8 that is too damped to count as a plasmon. With such a loss a zero counts only if its width is under a fifth of its energy, and this one's width is 0.48 eV. The lowest zero that is sharp, or has little loss, is the plasmon at 16.38 eV.", "Up to 8 eV, the mean ε₂ of the transitions between bands has local peaks of 8.3 at 1.1 eV, 7.7 at 2.1 eV and 9.0 at 5.4 eV. For light polarised in the direction in which the crystal conducts best, the ε₂ of the transitions between bands is already over 1 at 0.3 eV, the lowest energy that is looked at, so no onset is given. A clear window, in which it stays under 1 just above the plasmon, is looked for only where the plasmon lies under 5 eV.", "At 633 nm, depending on the polarisation, the reflectance runs from 28 to 37%, a contrast of 9 points.", "Between 0.5 and 5 eV, a small sphere of it in water absorbs with its most prominent peak at 1.36 eV, where its cross-section for each volume is 24 μm² per μm³ and ε is −3.0 + 3.6i for the polarisation that absorbs most. By 5 eV that cross-section has risen further, to 37. The sphere's plasmon needs ε₁ near −3.5 and a small ε₂.", "From 0.82 eV to 1.50 eV, ε₁ is negative for one polarisation and positive for another, and that is the widest of several such stretches. But to count as hyperbolic it has to be larger in size than ε₂ in both, and no such range is 0.05 eV wide. Within that stretch it comes nearest at 0.92 eV, where ε is −15 + 4.1i along b and 6.7 + 8.1i perpendicular to the ab plane."]}, "run_times": {"this_property": ["r²SCAN+rVV10 single point with independent-particle optics (8 atoms, 288 k-points, 72-point k-mesh for the optics, 126 bands, k·p interpolation between the k-points): 26 s on 16 vCPUs (AMD EPYC)."]}}